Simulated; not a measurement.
{"series": "on several surfaces: MgCp₂ binds at X–H and loses Cp as CpH", "what_changes": "the surface", "about": "These values are gathered from the members' own records, and the series may have further members that aren't given here. A pair of members is compared in the methods that have both. The methods disagree on it if two put it in opposite orders, each by more than any stated margin, and it's otherwise too close to tell if one is within that margin. Signs are counted likewise. A percentage is null where the mean size is within the margin. Agreement between methods doesn't show that they're right.", "quantities": [{"quantity": "the barrier from the lowest earlier minimum on the surface to the saddle, in eV", "methods_and_checks": [{"for": ["Si(100)-(2×1), with one NH₂ and one H on each dimer, and every NH₂ on the same side of the row", "amorphous InGaZnO₄ with 6.9 OH per nm²", "hydroxylated monoclinic HfO₂(-111), with 2.3 terminal OH and 2.3 bridging OH per nm²", "hydroxylated monoclinic ZrO₂(-111), with 4.5 bridging OH per nm²", "hydroxylated wurtzite ZnO(0001), with 5.6 bridging OH per nm²", "hydroxylated α-Al₂O₃(0001), with 5.1 terminal OH and 5.1 bridging OH per nm²"], "about": "Plane-wave PAW DFT on slabs in VASP 6.6.1, with no zero-point terms. A learned potential proposed the structures, r²SCAN+rVV10 converged them, and any other method is a single point on those. This sort of step missed our check against measurements. Against 4 measured apparent activation energies, of silanes with silica's OH and of water with Al–CH₃, with zero-point terms added, r²SCAN+rVV10 was off by 0.27 eV on average (31% of their mean size), and too low in 2. On the same structures the error was 0.26 eV (30%) in HSE06-D3(BJ), 0.28 eV (33%) in rev-vdW-DF2, 0.48 eV (56%) in RPBE. Of 5 differences over 0.3 eV between those cases, r²SCAN+rVV10 had the right sign in 3, and was off by 0.45 eV (55%) on average. One reference was measured in supercritical CO₂, and one is our slope through two measured rates. No barrier of a metal precursor, or on a nitride, was checked. As a rough test of energies, one molecule's ligand exchanges in r²SCAN+rVV10 released this share of a whole cycle's measured heat, which includes the film's condensation: 72% for Al₂O₃. These checks, and any counts of repeated searches, are from calculations in our DFT code, another code. On our DFT code's structures for 81 cases, VASP's barriers and energies differed from that code's by a mean 0.016 eV in r²SCAN+rVV10 (1.4% of their mean size), by 0.009 eV or less in HSE06-D3(BJ) and RPBE (under 1%), and by 0.031 eV in rev-vdW-DF2 (3%). In the 38 quickest of 64 cases that were repeated whole, r²SCAN+rVV10's values differed by a median 0.013 eV (1%). But three of those searches ended with another path or site, and had values up to fourfold, or 1.5 eV, apart. RPBE has no dispersion term, so can put a state that dispersion binds, as it does a large adsorbed molecule, far too high. The methods' agreement is therefore also counted without it."}, {"for": ["Si(100)-(2×1), with one OH and one H on each dimer, and every OH on the same side of the row", "amorphous SiO₂ with 4.1 OH per nm²", "α-cristobalite SiO₂(101) with 4.9 NH₂ per nm²"], "about": "Plane-wave PAW DFT on slabs in VASP 6.6.1, with no zero-point terms. A learned potential proposed the structures, r²SCAN+rVV10 converged them, and any other method is a single point on those. This sort of step missed our check against measurements. Against 4 measured apparent activation energies, of silanes with silica's OH and of water with Al–CH₃, with zero-point terms added, r²SCAN+rVV10 was off by 0.27 eV on average (31% of their mean size), and too low in 2. On the same structures the error was 0.26 eV (30%) in HSE06-D3(BJ), 0.28 eV (33%) in rev-vdW-DF2, 0.48 eV (56%) in RPBE. Of 5 differences over 0.3 eV between those cases, r²SCAN+rVV10 had the right sign in 3, and was off by 0.45 eV (55%) on average. One reference was measured in supercritical CO₂, and one is our slope through two measured rates. No barrier of a metal precursor, or on a nitride, was checked. As a rough test of energies, one molecule's ligand exchanges in r²SCAN+rVV10 released this share of a whole cycle's measured heat, which includes the film's condensation: 72% for Al₂O₃. These checks, and any counts of repeated searches, are from calculations in our DFT code, another code. On our DFT code's structures for 81 cases, VASP's barriers and energies differed from that code's by a mean 0.016 eV in r²SCAN+rVV10 (1.4% of their mean size), by 0.009 eV or less in HSE06-D3(BJ) and RPBE (under 1%), and by 0.031 eV in rev-vdW-DF2 (3%). In the 38 quickest of 64 cases that were repeated whole, r²SCAN+rVV10's values differed by a median 0.013 eV (1%). But three of those searches ended with another path or site, and had values up to fourfold, or 1.5 eV, apart. RPBE has no dispersion term, so can put a state that dispersion binds, as it does a large adsorbed molecule, far too high. The methods' agreement is therefore also counted without it. A value “on a cluster” is a hybrid's on the slab, corrected to the named method on a cluster that is cut from it, and so isn't independent of that hybrid's."}, {"for": ["Si(111), with one H on each top Si atom"], "about": "Plane-wave PAW DFT on slabs in VASP 6.6.1, with no zero-point terms. A learned potential proposed the structures, r²SCAN+rVV10 converged them, and any other method is a single point on those. This sort of step hasn't been checked against measurements. Where 17 of our saddles' energies from the gas were set against experiments, mostly for small molecules on silicon and metals, r²SCAN+rVV10 was off by 0.38 eV on average (70% of their mean size), and too low in 16. On the same structures the error was 0.30 eV (55%) in rev-vdW-DF2, 0.28 eV (51%) in RPBE. These checks, and any counts of repeated searches, are from calculations in our DFT code, another code. On our DFT code's structures for 81 cases, VASP's barriers and energies differed from that code's by a mean 0.016 eV in r²SCAN+rVV10 (1.4% of their mean size), by 0.009 eV or less in HSE06-D3(BJ) and RPBE (under 1%), and by 0.031 eV in rev-vdW-DF2 (3%). In the 38 quickest of 64 cases that were repeated whole, r²SCAN+rVV10's values differed by a median 0.013 eV (1%). But three of those searches ended with another path or site, and had values up to fourfold, or 1.5 eV, apart. RPBE has no dispersion term, so can put a state that dispersion binds, as it does a large adsorbed molecule, far too high. The methods' agreement is therefore also counted without it. A value “on a cluster” is a hybrid's on the slab, corrected to the named method on a cluster that is cut from it, and so isn't independent of that hybrid's."}], "members": [{"member": "Si(100)-(2×1), with one NH₂ and one H on each dimer, and every NH₂ on the same side of the row", "r²SCAN+rVV10": 0.83, "HSE06-D3(BJ)": 0.91, "rev-vdW-DF2": 0.77, "RPBE": 0.69}, {"member": "Si(100)-(2×1), with one OH and one H on each dimer, and every OH on the same side of the row", "note": "Its own record lists a doubt. Its path starts with a bond already parted, so its barrier may be only a later part's.", "r²SCAN+rVV10": 0.24, "HSE06-D3(BJ)": 0.32, "rev-vdW-DF2": 0.21, "RPBE": 0.21, "ωB97M-V on a cluster": 0.37}, {"member": "Si(111), with one H on each top Si atom", "r²SCAN+rVV10": 1.47, "HSE06-D3(BJ)": 1.48, "rev-vdW-DF2": 1.38, "RPBE": 1.84, "ωB97M-V on a cluster": 1.85}, {"member": "amorphous InGaZnO₄ with 6.9 OH per nm²", "note": "Its value was withheld."}, {"member": "amorphous SiO₂ with 4.1 OH per nm²", "note": "Its own record lists a doubt. Its path starts with a bond already parted, so its barrier may be only a later part's. It lies at whichever site of one amorphous patch its own search chose, so a difference from another member can be that of their sites.", "r²SCAN+rVV10": 0.16, "HSE06-D3(BJ)": 0.2, "rev-vdW-DF2": 0.11, "RPBE": 0.09, "ωB97M-V on a cluster": 0.26}, {"member": "hydroxylated monoclinic HfO₂(-111), with 2.3 terminal OH and 2.3 bridging OH per nm²", "note": "Its value was withheld."}, {"member": "hydroxylated monoclinic ZrO₂(-111), with 4.5 bridging OH per nm²", "note": "Its value was withheld."}, {"member": "hydroxylated wurtzite ZnO(0001), with 5.6 bridging OH per nm²", "note": "Its value was withheld."}, {"member": "hydroxylated α-Al₂O₃(0001), with 5.1 terminal OH and 5.1 bridging OH per nm²", "note": "Its own record lists a doubt. Its largest rise ends at a product far above its lowest.", "r²SCAN+rVV10": 0.63, "HSE06-D3(BJ)": 0.7, "rev-vdW-DF2": 0.59, "RPBE": 1.09}, {"member": "α-cristobalite SiO₂(101) with 4.9 NH₂ per nm²", "r²SCAN+rVV10": 0.86, "HSE06-D3(BJ)": 0.94, "rev-vdW-DF2": 0.78, "RPBE": 0.86, "ωB97M-V on a cluster": 1.01}], "agreement": {"margin": 0.03, "all methods but RPBE and ωB97M-V on a cluster": {"on_each_member's_sign": {"agree": 6, "disagree": 0}, "on_each_pair's_order": {"agree": 14, "disagree": 0, "too_close_to_tell": 1}}, "all methods": {"on_each_member's_sign": {"agree": 6, "disagree": 0}, "on_each_pair's_order": {"agree": 12, "disagree": 2, "too_close_to_tell": 1}}, "HSE06-D3(BJ) against r²SCAN+rVV10": {"on_each_member's_sign": {"agree": 6, "disagree": 0}, "on_each_pair's_order": {"agree": 14, "disagree": 0, "too_close_to_tell": 1}, "mean_difference": 0.06, "mean_absolute_difference_as_percent_of_the_mean_size": 8.6, "mean_absolute_difference_in_changes_between_members_as_percent_of_their_mean_size": 5.6}, "rev-vdW-DF2 against r²SCAN+rVV10": {"on_each_member's_sign": {"agree": 6, "disagree": 0}, "on_each_pair's_order": {"agree": 14, "disagree": 0, "too_close_to_tell": 1}, "mean_difference": -0.0583, "mean_absolute_difference_as_percent_of_the_mean_size": 8.4, "mean_absolute_difference_in_changes_between_members_as_percent_of_their_mean_size": 5.0}, "RPBE against r²SCAN+rVV10": {"on_each_member's_sign": {"agree": 6, "disagree": 0}, "on_each_pair's_order": {"agree": 12, "disagree": 2, "too_close_to_tell": 1}, "mean_difference": 0.0983, "mean_absolute_difference_as_percent_of_the_mean_size": 25.5, "mean_absolute_difference_in_changes_between_members_as_percent_of_their_mean_size": 50.5}, "ωB97M-V on a cluster against r²SCAN+rVV10": {"on_each_member's_sign": {"agree": 4, "disagree": 0}, "on_each_pair's_order": {"agree": 6, "disagree": 0}, "mean_difference": 0.19, "mean_absolute_difference_as_percent_of_the_mean_size": 27.8, "mean_absolute_difference_in_changes_between_members_as_percent_of_their_mean_size": 18.9}}}, {"quantity": "the largest rise on the whole way from the reactants to the products, any desorption included, in eV", "methods_and_checks": [{"for": ["Si(100)-(2×1), with one NH₂ and one H on each dimer, and every NH₂ on the same side of the row", "amorphous InGaZnO₄ with 6.9 OH per nm²", "hydroxylated monoclinic HfO₂(-111), with 2.3 terminal OH and 2.3 bridging OH per nm²", "hydroxylated monoclinic ZrO₂(-111), with 4.5 bridging OH per nm²", "hydroxylated wurtzite ZnO(0001), with 5.6 bridging OH per nm²", "hydroxylated α-Al₂O₃(0001), with 5.1 terminal OH and 5.1 bridging OH per nm²"], "about": "Plane-wave PAW DFT on slabs in VASP 6.6.1, with no zero-point terms. A learned potential proposed the structures, r²SCAN+rVV10 converged them, and any other method is a single point on those. This sort of step missed our check against measurements. Against 4 measured apparent activation energies, of silanes with silica's OH and of water with Al–CH₃, with zero-point terms added, r²SCAN+rVV10 was off by 0.27 eV on average (31% of their mean size), and too low in 2. On the same structures the error was 0.26 eV (30%) in HSE06-D3(BJ), 0.28 eV (33%) in rev-vdW-DF2, 0.48 eV (56%) in RPBE. Of 5 differences over 0.3 eV between those cases, r²SCAN+rVV10 had the right sign in 3, and was off by 0.45 eV (55%) on average. One reference was measured in supercritical CO₂, and one is our slope through two measured rates. No barrier of a metal precursor, or on a nitride, was checked. As a rough test of energies, one molecule's ligand exchanges in r²SCAN+rVV10 released this share of a whole cycle's measured heat, which includes the film's condensation: 72% for Al₂O₃. These checks, and any counts of repeated searches, are from calculations in our DFT code, another code. On our DFT code's structures for 81 cases, VASP's barriers and energies differed from that code's by a mean 0.016 eV in r²SCAN+rVV10 (1.4% of their mean size), by 0.009 eV or less in HSE06-D3(BJ) and RPBE (under 1%), and by 0.031 eV in rev-vdW-DF2 (3%). In the 38 quickest of 64 cases that were repeated whole, r²SCAN+rVV10's values differed by a median 0.013 eV (1%). But three of those searches ended with another path or site, and had values up to fourfold, or 1.5 eV, apart. RPBE has no dispersion term, so can put a state that dispersion binds, as it does a large adsorbed molecule, far too high. The methods' agreement is therefore also counted without it."}, {"for": ["Si(100)-(2×1), with one OH and one H on each dimer, and every OH on the same side of the row", "amorphous SiO₂ with 4.1 OH per nm²", "α-cristobalite SiO₂(101) with 4.9 NH₂ per nm²"], "about": "Plane-wave PAW DFT on slabs in VASP 6.6.1, with no zero-point terms. A learned potential proposed the structures, r²SCAN+rVV10 converged them, and any other method is a single point on those. This sort of step missed our check against measurements. Against 4 measured apparent activation energies, of silanes with silica's OH and of water with Al–CH₃, with zero-point terms added, r²SCAN+rVV10 was off by 0.27 eV on average (31% of their mean size), and too low in 2. On the same structures the error was 0.26 eV (30%) in HSE06-D3(BJ), 0.28 eV (33%) in rev-vdW-DF2, 0.48 eV (56%) in RPBE. Of 5 differences over 0.3 eV between those cases, r²SCAN+rVV10 had the right sign in 3, and was off by 0.45 eV (55%) on average. One reference was measured in supercritical CO₂, and one is our slope through two measured rates. No barrier of a metal precursor, or on a nitride, was checked. As a rough test of energies, one molecule's ligand exchanges in r²SCAN+rVV10 released this share of a whole cycle's measured heat, which includes the film's condensation: 72% for Al₂O₃. These checks, and any counts of repeated searches, are from calculations in our DFT code, another code. On our DFT code's structures for 81 cases, VASP's barriers and energies differed from that code's by a mean 0.016 eV in r²SCAN+rVV10 (1.4% of their mean size), by 0.009 eV or less in HSE06-D3(BJ) and RPBE (under 1%), and by 0.031 eV in rev-vdW-DF2 (3%). In the 38 quickest of 64 cases that were repeated whole, r²SCAN+rVV10's values differed by a median 0.013 eV (1%). But three of those searches ended with another path or site, and had values up to fourfold, or 1.5 eV, apart. RPBE has no dispersion term, so can put a state that dispersion binds, as it does a large adsorbed molecule, far too high. The methods' agreement is therefore also counted without it. A value “on a cluster” is a hybrid's on the slab, corrected to the named method on a cluster that is cut from it, and so isn't independent of that hybrid's."}, {"for": ["Si(111), with one H on each top Si atom"], "about": "Plane-wave PAW DFT on slabs in VASP 6.6.1, with no zero-point terms. A learned potential proposed the structures, r²SCAN+rVV10 converged them, and any other method is a single point on those. This sort of step hasn't been checked against measurements. Where 17 of our saddles' energies from the gas were set against experiments, mostly for small molecules on silicon and metals, r²SCAN+rVV10 was off by 0.38 eV on average (70% of their mean size), and too low in 16. On the same structures the error was 0.30 eV (55%) in rev-vdW-DF2, 0.28 eV (51%) in RPBE. These checks, and any counts of repeated searches, are from calculations in our DFT code, another code. On our DFT code's structures for 81 cases, VASP's barriers and energies differed from that code's by a mean 0.016 eV in r²SCAN+rVV10 (1.4% of their mean size), by 0.009 eV or less in HSE06-D3(BJ) and RPBE (under 1%), and by 0.031 eV in rev-vdW-DF2 (3%). In the 38 quickest of 64 cases that were repeated whole, r²SCAN+rVV10's values differed by a median 0.013 eV (1%). But three of those searches ended with another path or site, and had values up to fourfold, or 1.5 eV, apart. RPBE has no dispersion term, so can put a state that dispersion binds, as it does a large adsorbed molecule, far too high. The methods' agreement is therefore also counted without it. A value “on a cluster” is a hybrid's on the slab, corrected to the named method on a cluster that is cut from it, and so isn't independent of that hybrid's."}], "members": [{"member": "Si(100)-(2×1), with one NH₂ and one H on each dimer, and every NH₂ on the same side of the row", "r²SCAN+rVV10": 0.89, "HSE06-D3(BJ)": 0.93, "rev-vdW-DF2": 0.78, "RPBE": 1.09}, {"member": "Si(100)-(2×1), with one OH and one H on each dimer, and every OH on the same side of the row", "note": "Its own record lists a doubt. Its path starts with a bond already parted, so its barrier may be only a later part's.", "r²SCAN+rVV10": 0.24, "HSE06-D3(BJ)": 0.32, "rev-vdW-DF2": 0.21, "RPBE": 0.89, "ωB97M-V on a cluster": 0.37}, {"member": "Si(111), with one H on each top Si atom", "r²SCAN+rVV10": 1.47, "HSE06-D3(BJ)": 1.48, "rev-vdW-DF2": 1.38, "RPBE": 2.11, "ωB97M-V on a cluster": 1.85}, {"member": "amorphous InGaZnO₄ with 6.9 OH per nm²", "note": "Its value was withheld."}, {"member": "amorphous SiO₂ with 4.1 OH per nm²", "note": "Its own record lists a doubt. Its path starts with a bond already parted, so its barrier may be only a later part's. It lies at whichever site of one amorphous patch its own search chose, so a difference from another member can be that of their sites.", "r²SCAN+rVV10": 0.7, "HSE06-D3(BJ)": 0.7, "rev-vdW-DF2": 0.62, "RPBE": 0.36, "ωB97M-V on a cluster": 0.7}, {"member": "hydroxylated monoclinic HfO₂(-111), with 2.3 terminal OH and 2.3 bridging OH per nm²", "note": "Its value was withheld."}, {"member": "hydroxylated monoclinic ZrO₂(-111), with 4.5 bridging OH per nm²", "note": "Its value was withheld."}, {"member": "hydroxylated wurtzite ZnO(0001), with 5.6 bridging OH per nm²", "note": "Its value was withheld."}, {"member": "hydroxylated α-Al₂O₃(0001), with 5.1 terminal OH and 5.1 bridging OH per nm²", "note": "Its own record lists a doubt. Its largest rise ends at a product far above its lowest.", "r²SCAN+rVV10": 0.83, "HSE06-D3(BJ)": 0.8, "rev-vdW-DF2": 0.69, "RPBE": 1.45}, {"member": "α-cristobalite SiO₂(101) with 4.9 NH₂ per nm²", "r²SCAN+rVV10": 0.86, "HSE06-D3(BJ)": 0.94, "rev-vdW-DF2": 0.78, "RPBE": 1.22, "ωB97M-V on a cluster": 1.01}], "agreement": {"margin": 0.03, "all methods but RPBE and ωB97M-V on a cluster": {"on_each_member's_sign": {"agree": 6, "disagree": 0}, "on_each_pair's_order": {"agree": 13, "disagree": 0, "too_close_to_tell": 2}}, "all methods": {"on_each_member's_sign": {"agree": 6, "disagree": 0}, "on_each_pair's_order": {"agree": 11, "disagree": 3, "too_close_to_tell": 1}}, "HSE06-D3(BJ) against r²SCAN+rVV10": {"on_each_member's_sign": {"agree": 6, "disagree": 0}, "on_each_pair's_order": {"agree": 13, "disagree": 0, "too_close_to_tell": 2}, "mean_difference": 0.03, "mean_absolute_difference_as_percent_of_the_mean_size": 4.8, "mean_absolute_difference_in_changes_between_members_as_percent_of_their_mean_size": 12.1}, "rev-vdW-DF2 against r²SCAN+rVV10": {"on_each_member's_sign": {"agree": 6, "disagree": 0}, "on_each_pair's_order": {"agree": 13, "disagree": 0, "too_close_to_tell": 2}, "mean_difference": -0.0883, "mean_absolute_difference_as_percent_of_the_mean_size": 10.6, "mean_absolute_difference_in_changes_between_members_as_percent_of_their_mean_size": 9.6}, "RPBE against r²SCAN+rVV10": {"on_each_member's_sign": {"agree": 6, "disagree": 0}, "on_each_pair's_order": {"agree": 11, "disagree": 2, "too_close_to_tell": 2}, "mean_difference": 0.355, "mean_absolute_difference_as_percent_of_the_mean_size": 56.3, "mean_absolute_difference_in_changes_between_members_as_percent_of_their_mean_size": 96.7}, "ωB97M-V on a cluster against r²SCAN+rVV10": {"on_each_member's_sign": {"agree": 4, "disagree": 0}, "on_each_pair's_order": {"agree": 6, "disagree": 0}, "mean_difference": 0.165, "mean_absolute_difference_as_percent_of_the_mean_size": 20.2, "mean_absolute_difference_in_changes_between_members_as_percent_of_their_mean_size": 30.1}}}, {"quantity": "the saddle's energy from the gas, in eV", "methods_and_checks": [{"for": ["Si(100)-(2×1), with one NH₂ and one H on each dimer, and every NH₂ on the same side of the row", "amorphous InGaZnO₄ with 6.9 OH per nm²", "hydroxylated monoclinic HfO₂(-111), with 2.3 terminal OH and 2.3 bridging OH per nm²", "hydroxylated monoclinic ZrO₂(-111), with 4.5 bridging OH per nm²", "hydroxylated wurtzite ZnO(0001), with 5.6 bridging OH per nm²", "hydroxylated α-Al₂O₃(0001), with 5.1 terminal OH and 5.1 bridging OH per nm²"], "about": "Plane-wave PAW DFT on slabs in VASP 6.6.1, with no zero-point terms. A learned potential proposed the structures, r²SCAN+rVV10 converged them, and any other method is a single point on those. This sort of step missed our check against measurements. Against 4 measured apparent activation energies, of silanes with silica's OH and of water with Al–CH₃, with zero-point terms added, r²SCAN+rVV10 was off by 0.27 eV on average (31% of their mean size), and too low in 2. On the same structures the error was 0.26 eV (30%) in HSE06-D3(BJ), 0.28 eV (33%) in rev-vdW-DF2, 0.48 eV (56%) in RPBE. Of 5 differences over 0.3 eV between those cases, r²SCAN+rVV10 had the right sign in 3, and was off by 0.45 eV (55%) on average. One reference was measured in supercritical CO₂, and one is our slope through two measured rates. No barrier of a metal precursor, or on a nitride, was checked. As a rough test of energies, one molecule's ligand exchanges in r²SCAN+rVV10 released this share of a whole cycle's measured heat, which includes the film's condensation: 72% for Al₂O₃. These checks, and any counts of repeated searches, are from calculations in our DFT code, another code. On our DFT code's structures for 81 cases, VASP's barriers and energies differed from that code's by a mean 0.016 eV in r²SCAN+rVV10 (1.4% of their mean size), by 0.009 eV or less in HSE06-D3(BJ) and RPBE (under 1%), and by 0.031 eV in rev-vdW-DF2 (3%). In the 38 quickest of 64 cases that were repeated whole, r²SCAN+rVV10's values differed by a median 0.013 eV (1%). But three of those searches ended with another path or site, and had values up to fourfold, or 1.5 eV, apart. RPBE has no dispersion term, so can put a state that dispersion binds, as it does a large adsorbed molecule, far too high. The methods' agreement is therefore also counted without it."}, {"for": ["Si(100)-(2×1), with one OH and one H on each dimer, and every OH on the same side of the row", "amorphous SiO₂ with 4.1 OH per nm²", "α-cristobalite SiO₂(101) with 4.9 NH₂ per nm²"], "about": "Plane-wave PAW DFT on slabs in VASP 6.6.1, with no zero-point terms. A learned potential proposed the structures, r²SCAN+rVV10 converged them, and any other method is a single point on those. This sort of step missed our check against measurements. Against 4 measured apparent activation energies, of silanes with silica's OH and of water with Al–CH₃, with zero-point terms added, r²SCAN+rVV10 was off by 0.27 eV on average (31% of their mean size), and too low in 2. On the same structures the error was 0.26 eV (30%) in HSE06-D3(BJ), 0.28 eV (33%) in rev-vdW-DF2, 0.48 eV (56%) in RPBE. Of 5 differences over 0.3 eV between those cases, r²SCAN+rVV10 had the right sign in 3, and was off by 0.45 eV (55%) on average. One reference was measured in supercritical CO₂, and one is our slope through two measured rates. No barrier of a metal precursor, or on a nitride, was checked. As a rough test of energies, one molecule's ligand exchanges in r²SCAN+rVV10 released this share of a whole cycle's measured heat, which includes the film's condensation: 72% for Al₂O₃. These checks, and any counts of repeated searches, are from calculations in our DFT code, another code. On our DFT code's structures for 81 cases, VASP's barriers and energies differed from that code's by a mean 0.016 eV in r²SCAN+rVV10 (1.4% of their mean size), by 0.009 eV or less in HSE06-D3(BJ) and RPBE (under 1%), and by 0.031 eV in rev-vdW-DF2 (3%). In the 38 quickest of 64 cases that were repeated whole, r²SCAN+rVV10's values differed by a median 0.013 eV (1%). But three of those searches ended with another path or site, and had values up to fourfold, or 1.5 eV, apart. RPBE has no dispersion term, so can put a state that dispersion binds, as it does a large adsorbed molecule, far too high. The methods' agreement is therefore also counted without it. A value “on a cluster” is a hybrid's on the slab, corrected to the named method on a cluster that is cut from it, and so isn't independent of that hybrid's."}, {"for": ["Si(111), with one H on each top Si atom"], "about": "Plane-wave PAW DFT on slabs in VASP 6.6.1, with no zero-point terms. A learned potential proposed the structures, r²SCAN+rVV10 converged them, and any other method is a single point on those. This sort of step hasn't been checked against measurements. Where 17 of our saddles' energies from the gas were set against experiments, mostly for small molecules on silicon and metals, r²SCAN+rVV10 was off by 0.38 eV on average (70% of their mean size), and too low in 16. On the same structures the error was 0.30 eV (55%) in rev-vdW-DF2, 0.28 eV (51%) in RPBE. These checks, and any counts of repeated searches, are from calculations in our DFT code, another code. On our DFT code's structures for 81 cases, VASP's barriers and energies differed from that code's by a mean 0.016 eV in r²SCAN+rVV10 (1.4% of their mean size), by 0.009 eV or less in HSE06-D3(BJ) and RPBE (under 1%), and by 0.031 eV in rev-vdW-DF2 (3%). In the 38 quickest of 64 cases that were repeated whole, r²SCAN+rVV10's values differed by a median 0.013 eV (1%). But three of those searches ended with another path or site, and had values up to fourfold, or 1.5 eV, apart. RPBE has no dispersion term, so can put a state that dispersion binds, as it does a large adsorbed molecule, far too high. The methods' agreement is therefore also counted without it. A value “on a cluster” is a hybrid's on the slab, corrected to the named method on a cluster that is cut from it, and so isn't independent of that hybrid's."}], "members": [{"member": "Si(100)-(2×1), with one NH₂ and one H on each dimer, and every NH₂ on the same side of the row", "r²SCAN+rVV10": -0.1, "HSE06-D3(BJ)": -0.16, "rev-vdW-DF2": -0.16, "RPBE": 1.09}, {"member": "Si(100)-(2×1), with one OH and one H on each dimer, and every OH on the same side of the row", "note": "Its own record lists a doubt. Its path starts with a bond already parted, so its barrier may be only a later part's.", "r²SCAN+rVV10": -0.5, "HSE06-D3(BJ)": -0.5, "rev-vdW-DF2": -0.53, "RPBE": 0.89, "ωB97M-V on a cluster": -0.38}, {"member": "Si(111), with one H on each top Si atom", "r²SCAN+rVV10": 1.1, "HSE06-D3(BJ)": 0.99, "rev-vdW-DF2": 0.99, "RPBE": 2.11, "ωB97M-V on a cluster": 1.4}, {"member": "amorphous InGaZnO₄ with 6.9 OH per nm²", "note": "Its own record lists a doubt. Its path starts with a bond already parted, so its barrier may be only a later part's. It lies at whichever site of one amorphous patch its own search chose, so a difference from another member can be that of their sites.", "r²SCAN+rVV10": -1.18, "HSE06-D3(BJ)": -1.24, "rev-vdW-DF2": -1.11, "RPBE": 0.13}, {"member": "amorphous SiO₂ with 4.1 OH per nm²", "note": "Its own record lists a doubt. Its path starts with a bond already parted, so its barrier may be only a later part's. It lies at whichever site of one amorphous patch its own search chose, so a difference from another member can be that of their sites.", "r²SCAN+rVV10": -0.98, "HSE06-D3(BJ)": -0.96, "rev-vdW-DF2": -0.98, "RPBE": 0.36, "ωB97M-V on a cluster": -0.85}, {"member": "hydroxylated monoclinic HfO₂(-111), with 2.3 terminal OH and 2.3 bridging OH per nm²", "note": "Its own record lists a doubt. Its path starts with a bond already parted, so its barrier may be only a later part's.", "r²SCAN+rVV10": -1.06, "HSE06-D3(BJ)": -1.15, "rev-vdW-DF2": -0.91, "RPBE": 0.84}, {"member": "hydroxylated monoclinic ZrO₂(-111), with 4.5 bridging OH per nm²", "note": "Its own record lists a doubt. Its path starts with a bond already parted, so its barrier may be only a later part's.", "r²SCAN+rVV10": -1.04, "HSE06-D3(BJ)": -1.25, "rev-vdW-DF2": -0.94, "RPBE": 1.01}, {"member": "hydroxylated wurtzite ZnO(0001), with 5.6 bridging OH per nm²", "note": "Its own record lists a doubt. Its path starts with a bond already parted, so its barrier may be only a later part's.", "r²SCAN+rVV10": -1.34, "HSE06-D3(BJ)": -1.37, "rev-vdW-DF2": -1.16, "RPBE": 0.53}, {"member": "hydroxylated α-Al₂O₃(0001), with 5.1 terminal OH and 5.1 bridging OH per nm²", "note": "Its own record lists a doubt. Its largest rise ends at a product far above its lowest.", "r²SCAN+rVV10": -0.9, "HSE06-D3(BJ)": -0.91, "rev-vdW-DF2": -0.78, "RPBE": 1.45}, {"member": "α-cristobalite SiO₂(101) with 4.9 NH₂ per nm²", "r²SCAN+rVV10": -0.12, "HSE06-D3(BJ)": -0.19, "rev-vdW-DF2": -0.14, "RPBE": 1.22, "ωB97M-V on a cluster": -0.03}], "agreement": {"margin": 0.03, "all methods but RPBE and ωB97M-V on a cluster": {"on_each_member's_sign": {"agree": 10, "disagree": 0}, "on_each_pair's_order": {"agree": 40, "disagree": 2, "too_close_to_tell": 3}}, "all methods": {"on_each_member's_sign": {"agree": 1, "disagree": 9}, "on_each_pair's_order": {"agree": 34, "disagree": 9, "too_close_to_tell": 2}}, "HSE06-D3(BJ) against r²SCAN+rVV10": {"on_each_member's_sign": {"agree": 10, "disagree": 0}, "on_each_pair's_order": {"agree": 42, "disagree": 0, "too_close_to_tell": 3}, "mean_difference": -0.062, "mean_absolute_difference_as_percent_of_the_mean_size": 7.9, "mean_absolute_difference_in_changes_between_members_as_percent_of_their_mean_size": 9.4}, "rev-vdW-DF2 against r²SCAN+rVV10": {"on_each_member's_sign": {"agree": 10, "disagree": 0}, "on_each_pair's_order": {"agree": 41, "disagree": 2, "too_close_to_tell": 2}, "mean_difference": 0.04, "mean_absolute_difference_as_percent_of_the_mean_size": 10.1, "mean_absolute_difference_in_changes_between_members_as_percent_of_their_mean_size": 14.6}, "RPBE against r²SCAN+rVV10": {"on_each_member's_sign": {"agree": 1, "disagree": 9}, "on_each_pair's_order": {"agree": 35, "disagree": 8, "too_close_to_tell": 2}, "mean_difference": 1.57, "mean_absolute_difference_as_percent_of_the_mean_size": 189.3, "mean_absolute_difference_in_changes_between_members_as_percent_of_their_mean_size": 63.1}, "ωB97M-V on a cluster against r²SCAN+rVV10": {"on_each_member's_sign": {"agree": 3, "disagree": 0, "too_close_to_tell": 1}, "on_each_pair's_order": {"agree": 6, "disagree": 0}, "mean_difference": 0.16, "mean_absolute_difference_as_percent_of_the_mean_size": 23.7, "mean_absolute_difference_in_changes_between_members_as_percent_of_their_mean_size": 9.7}}}, {"quantity": "the adsorption energy, in eV", "methods_and_checks": [{"for": ["Si(100)-(2×1), with one NH₂ and one H on each dimer, and every NH₂ on the same side of the row", "amorphous InGaZnO₄ with 6.9 OH per nm²", "hydroxylated monoclinic HfO₂(-111), with 2.3 terminal OH and 2.3 bridging OH per nm²", "hydroxylated monoclinic ZrO₂(-111), with 4.5 bridging OH per nm²", "hydroxylated wurtzite ZnO(0001), with 5.6 bridging OH per nm²", "hydroxylated α-Al₂O₃(0001), with 5.1 terminal OH and 5.1 bridging OH per nm²"], "about": "Plane-wave PAW DFT on slabs in VASP 6.6.1, with no zero-point terms. A learned potential proposed the structures, r²SCAN+rVV10 converged them, and any other method is a single point on those. This sort of step missed our check against measurements. Against 4 measured apparent activation energies, of silanes with silica's OH and of water with Al–CH₃, with zero-point terms added, r²SCAN+rVV10 was off by 0.27 eV on average (31% of their mean size), and too low in 2. On the same structures the error was 0.26 eV (30%) in HSE06-D3(BJ), 0.28 eV (33%) in rev-vdW-DF2, 0.48 eV (56%) in RPBE. Of 5 differences over 0.3 eV between those cases, r²SCAN+rVV10 had the right sign in 3, and was off by 0.45 eV (55%) on average. One reference was measured in supercritical CO₂, and one is our slope through two measured rates. No barrier of a metal precursor, or on a nitride, was checked. As a rough test of energies, one molecule's ligand exchanges in r²SCAN+rVV10 released this share of a whole cycle's measured heat, which includes the film's condensation: 72% for Al₂O₃. These checks, and any counts of repeated searches, are from calculations in our DFT code, another code. On our DFT code's structures for 81 cases, VASP's barriers and energies differed from that code's by a mean 0.016 eV in r²SCAN+rVV10 (1.4% of their mean size), by 0.009 eV or less in HSE06-D3(BJ) and RPBE (under 1%), and by 0.031 eV in rev-vdW-DF2 (3%). In the 38 quickest of 64 cases that were repeated whole, r²SCAN+rVV10's values differed by a median 0.013 eV (1%). But three of those searches ended with another path or site, and had values up to fourfold, or 1.5 eV, apart. RPBE has no dispersion term, so can put a state that dispersion binds, as it does a large adsorbed molecule, far too high. The methods' agreement is therefore also counted without it."}, {"for": ["Si(100)-(2×1), with one OH and one H on each dimer, and every OH on the same side of the row", "amorphous SiO₂ with 4.1 OH per nm²", "α-cristobalite SiO₂(101) with 4.9 NH₂ per nm²"], "about": "Plane-wave PAW DFT on slabs in VASP 6.6.1, with no zero-point terms. A learned potential proposed the structures, r²SCAN+rVV10 converged them, and any other method is a single point on those. This sort of step missed our check against measurements. Against 4 measured apparent activation energies, of silanes with silica's OH and of water with Al–CH₃, with zero-point terms added, r²SCAN+rVV10 was off by 0.27 eV on average (31% of their mean size), and too low in 2. On the same structures the error was 0.26 eV (30%) in HSE06-D3(BJ), 0.28 eV (33%) in rev-vdW-DF2, 0.48 eV (56%) in RPBE. Of 5 differences over 0.3 eV between those cases, r²SCAN+rVV10 had the right sign in 3, and was off by 0.45 eV (55%) on average. One reference was measured in supercritical CO₂, and one is our slope through two measured rates. No barrier of a metal precursor, or on a nitride, was checked. As a rough test of energies, one molecule's ligand exchanges in r²SCAN+rVV10 released this share of a whole cycle's measured heat, which includes the film's condensation: 72% for Al₂O₃. These checks, and any counts of repeated searches, are from calculations in our DFT code, another code. On our DFT code's structures for 81 cases, VASP's barriers and energies differed from that code's by a mean 0.016 eV in r²SCAN+rVV10 (1.4% of their mean size), by 0.009 eV or less in HSE06-D3(BJ) and RPBE (under 1%), and by 0.031 eV in rev-vdW-DF2 (3%). In the 38 quickest of 64 cases that were repeated whole, r²SCAN+rVV10's values differed by a median 0.013 eV (1%). But three of those searches ended with another path or site, and had values up to fourfold, or 1.5 eV, apart. RPBE has no dispersion term, so can put a state that dispersion binds, as it does a large adsorbed molecule, far too high. The methods' agreement is therefore also counted without it. A value “on a cluster” is a hybrid's on the slab, corrected to the named method on a cluster that is cut from it, and so isn't independent of that hybrid's."}, {"for": ["Si(111), with one H on each top Si atom"], "about": "Plane-wave PAW DFT on slabs in VASP 6.6.1, with no zero-point terms. A learned potential proposed the structures, r²SCAN+rVV10 converged them, and any other method is a single point on those. This sort of step hasn't been checked against measurements. Where 17 of our saddles' energies from the gas were set against experiments, mostly for small molecules on silicon and metals, r²SCAN+rVV10 was off by 0.38 eV on average (70% of their mean size), and too low in 16. On the same structures the error was 0.30 eV (55%) in rev-vdW-DF2, 0.28 eV (51%) in RPBE. These checks, and any counts of repeated searches, are from calculations in our DFT code, another code. On our DFT code's structures for 81 cases, VASP's barriers and energies differed from that code's by a mean 0.016 eV in r²SCAN+rVV10 (1.4% of their mean size), by 0.009 eV or less in HSE06-D3(BJ) and RPBE (under 1%), and by 0.031 eV in rev-vdW-DF2 (3%). In the 38 quickest of 64 cases that were repeated whole, r²SCAN+rVV10's values differed by a median 0.013 eV (1%). But three of those searches ended with another path or site, and had values up to fourfold, or 1.5 eV, apart. RPBE has no dispersion term, so can put a state that dispersion binds, as it does a large adsorbed molecule, far too high. The methods' agreement is therefore also counted without it. A value “on a cluster” is a hybrid's on the slab, corrected to the named method on a cluster that is cut from it, and so isn't independent of that hybrid's."}], "members": [{"member": "Si(100)-(2×1), with one NH₂ and one H on each dimer, and every NH₂ on the same side of the row", "note": "In its adsorbed state a ligand has slipped on its centre.", "r²SCAN+rVV10": -0.94, "HSE06-D3(BJ)": -1.07, "rev-vdW-DF2": -0.93, "RPBE": 0.4}, {"member": "Si(100)-(2×1), with one OH and one H on each dimer, and every OH on the same side of the row", "note": "Its own record lists a doubt. In its adsorbed state a ligand has slipped on its centre. Its path starts with a bond already parted, so its barrier may be only a later part's.", "r²SCAN+rVV10": -0.74, "HSE06-D3(BJ)": -0.82, "rev-vdW-DF2": -0.74, "RPBE": 0.68, "ωB97M-V on a cluster": -0.75}, {"member": "Si(111), with one H on each top Si atom", "r²SCAN+rVV10": -0.37, "HSE06-D3(BJ)": -0.49, "rev-vdW-DF2": -0.39, "RPBE": 0.26, "ωB97M-V on a cluster": -0.46}, {"member": "amorphous InGaZnO₄ with 6.9 OH per nm²", "note": "Its value was withheld."}, {"member": "amorphous SiO₂ with 4.1 OH per nm²", "note": "Its own record lists a doubt. In its adsorbed state a ligand has slipped on its centre. Its path starts with a bond already parted, so its barrier may be only a later part's. It lies at whichever site of one amorphous patch its own search chose, so a difference from another member can be that of their sites.", "r²SCAN+rVV10": -1.14, "HSE06-D3(BJ)": -1.16, "rev-vdW-DF2": -1.09, "RPBE": 0.27, "ωB97M-V on a cluster": -1.11}, {"member": "hydroxylated monoclinic HfO₂(-111), with 2.3 terminal OH and 2.3 bridging OH per nm²", "note": "Its value was withheld."}, {"member": "hydroxylated monoclinic ZrO₂(-111), with 4.5 bridging OH per nm²", "note": "Its value was withheld."}, {"member": "hydroxylated wurtzite ZnO(0001), with 5.6 bridging OH per nm²", "note": "Its value was withheld."}, {"member": "hydroxylated α-Al₂O₃(0001), with 5.1 terminal OH and 5.1 bridging OH per nm²", "note": "Its own record lists a doubt. In its adsorbed state a bond of the surface's own has already changed. In its adsorbed state a ligand has slipped on its centre. Its largest rise ends at a product far above its lowest.", "r²SCAN+rVV10": -1.52, "HSE06-D3(BJ)": -1.61, "rev-vdW-DF2": -1.37, "RPBE": 0.58}, {"member": "α-cristobalite SiO₂(101) with 4.9 NH₂ per nm²", "note": "In its adsorbed state a ligand has slipped on its centre.", "r²SCAN+rVV10": -0.98, "HSE06-D3(BJ)": -1.13, "rev-vdW-DF2": -0.92, "RPBE": 0.48, "ωB97M-V on a cluster": -1.04}], "agreement": {"margin": 0.03, "all methods but RPBE and ωB97M-V on a cluster": {"on_each_member's_sign": {"agree": 6, "disagree": 0}, "on_each_pair's_order": {"agree": 13, "disagree": 0, "too_close_to_tell": 2}}, "all methods": {"on_each_member's_sign": {"agree": 0, "disagree": 6}, "on_each_pair's_order": {"agree": 5, "disagree": 8, "too_close_to_tell": 2}}, "HSE06-D3(BJ) against r²SCAN+rVV10": {"on_each_member's_sign": {"agree": 6, "disagree": 0}, "on_each_pair's_order": {"agree": 14, "disagree": 0, "too_close_to_tell": 1}, "mean_difference": -0.0983, "mean_absolute_difference_as_percent_of_the_mean_size": 10.4, "mean_absolute_difference_in_changes_between_members_as_percent_of_their_mean_size": 11.9}, "rev-vdW-DF2 against r²SCAN+rVV10": {"on_each_member's_sign": {"agree": 6, "disagree": 0}, "on_each_pair's_order": {"agree": 14, "disagree": 0, "too_close_to_tell": 1}, "mean_difference": 0.0417, "mean_absolute_difference_as_percent_of_the_mean_size": 5.1, "mean_absolute_difference_in_changes_between_members_as_percent_of_their_mean_size": 15.3}, "RPBE against r²SCAN+rVV10": {"on_each_member's_sign": {"agree": 0, "disagree": 6}, "on_each_pair's_order": {"agree": 6, "disagree": 8, "too_close_to_tell": 1}, "mean_difference": 1.39, "mean_absolute_difference_as_percent_of_the_mean_size": 146.9, "mean_absolute_difference_in_changes_between_members_as_percent_of_their_mean_size": 110.4}, "ωB97M-V on a cluster against r²SCAN+rVV10": {"on_each_member's_sign": {"agree": 4, "disagree": 0}, "on_each_pair's_order": {"agree": 6, "disagree": 0}, "mean_difference": -0.0325, "mean_absolute_difference_as_percent_of_the_mean_size": 5.9, "mean_absolute_difference_in_changes_between_members_as_percent_of_their_mean_size": 16.1}}}, {"quantity": "the reaction energy, in eV", "methods_and_checks": [{"for": ["Si(100)-(2×1), with one NH₂ and one H on each dimer, and every NH₂ on the same side of the row", "amorphous InGaZnO₄ with 6.9 OH per nm²", "hydroxylated monoclinic HfO₂(-111), with 2.3 terminal OH and 2.3 bridging OH per nm²", "hydroxylated monoclinic ZrO₂(-111), with 4.5 bridging OH per nm²", "hydroxylated wurtzite ZnO(0001), with 5.6 bridging OH per nm²", "hydroxylated α-Al₂O₃(0001), with 5.1 terminal OH and 5.1 bridging OH per nm²"], "about": "Plane-wave PAW DFT on slabs in VASP 6.6.1, with no zero-point terms. A learned potential proposed the structures, r²SCAN+rVV10 converged them, and any other method is a single point on those. This sort of step missed our check against measurements. Against 4 measured apparent activation energies, of silanes with silica's OH and of water with Al–CH₃, with zero-point terms added, r²SCAN+rVV10 was off by 0.27 eV on average (31% of their mean size), and too low in 2. On the same structures the error was 0.26 eV (30%) in HSE06-D3(BJ), 0.28 eV (33%) in rev-vdW-DF2, 0.48 eV (56%) in RPBE. Of 5 differences over 0.3 eV between those cases, r²SCAN+rVV10 had the right sign in 3, and was off by 0.45 eV (55%) on average. One reference was measured in supercritical CO₂, and one is our slope through two measured rates. No barrier of a metal precursor, or on a nitride, was checked. As a rough test of energies, one molecule's ligand exchanges in r²SCAN+rVV10 released this share of a whole cycle's measured heat, which includes the film's condensation: 72% for Al₂O₃. These checks, and any counts of repeated searches, are from calculations in our DFT code, another code. On our DFT code's structures for 81 cases, VASP's barriers and energies differed from that code's by a mean 0.016 eV in r²SCAN+rVV10 (1.4% of their mean size), by 0.009 eV or less in HSE06-D3(BJ) and RPBE (under 1%), and by 0.031 eV in rev-vdW-DF2 (3%). In the 38 quickest of 64 cases that were repeated whole, r²SCAN+rVV10's values differed by a median 0.013 eV (1%). But three of those searches ended with another path or site, and had values up to fourfold, or 1.5 eV, apart. RPBE has no dispersion term, so can put a state that dispersion binds, as it does a large adsorbed molecule, far too high. The methods' agreement is therefore also counted without it."}, {"for": ["Si(100)-(2×1), with one OH and one H on each dimer, and every OH on the same side of the row", "amorphous SiO₂ with 4.1 OH per nm²", "α-cristobalite SiO₂(101) with 4.9 NH₂ per nm²"], "about": "Plane-wave PAW DFT on slabs in VASP 6.6.1, with no zero-point terms. A learned potential proposed the structures, r²SCAN+rVV10 converged them, and any other method is a single point on those. This sort of step missed our check against measurements. Against 4 measured apparent activation energies, of silanes with silica's OH and of water with Al–CH₃, with zero-point terms added, r²SCAN+rVV10 was off by 0.27 eV on average (31% of their mean size), and too low in 2. On the same structures the error was 0.26 eV (30%) in HSE06-D3(BJ), 0.28 eV (33%) in rev-vdW-DF2, 0.48 eV (56%) in RPBE. Of 5 differences over 0.3 eV between those cases, r²SCAN+rVV10 had the right sign in 3, and was off by 0.45 eV (55%) on average. One reference was measured in supercritical CO₂, and one is our slope through two measured rates. No barrier of a metal precursor, or on a nitride, was checked. As a rough test of energies, one molecule's ligand exchanges in r²SCAN+rVV10 released this share of a whole cycle's measured heat, which includes the film's condensation: 72% for Al₂O₃. These checks, and any counts of repeated searches, are from calculations in our DFT code, another code. On our DFT code's structures for 81 cases, VASP's barriers and energies differed from that code's by a mean 0.016 eV in r²SCAN+rVV10 (1.4% of their mean size), by 0.009 eV or less in HSE06-D3(BJ) and RPBE (under 1%), and by 0.031 eV in rev-vdW-DF2 (3%). In the 38 quickest of 64 cases that were repeated whole, r²SCAN+rVV10's values differed by a median 0.013 eV (1%). But three of those searches ended with another path or site, and had values up to fourfold, or 1.5 eV, apart. RPBE has no dispersion term, so can put a state that dispersion binds, as it does a large adsorbed molecule, far too high. The methods' agreement is therefore also counted without it. A value “on a cluster” is a hybrid's on the slab, corrected to the named method on a cluster that is cut from it, and so isn't independent of that hybrid's."}, {"for": ["Si(111), with one H on each top Si atom"], "about": "Plane-wave PAW DFT on slabs in VASP 6.6.1, with no zero-point terms. A learned potential proposed the structures, r²SCAN+rVV10 converged them, and any other method is a single point on those. This sort of step hasn't been checked against measurements. Where 17 of our saddles' energies from the gas were set against experiments, mostly for small molecules on silicon and metals, r²SCAN+rVV10 was off by 0.38 eV on average (70% of their mean size), and too low in 16. On the same structures the error was 0.30 eV (55%) in rev-vdW-DF2, 0.28 eV (51%) in RPBE. These checks, and any counts of repeated searches, are from calculations in our DFT code, another code. On our DFT code's structures for 81 cases, VASP's barriers and energies differed from that code's by a mean 0.016 eV in r²SCAN+rVV10 (1.4% of their mean size), by 0.009 eV or less in HSE06-D3(BJ) and RPBE (under 1%), and by 0.031 eV in rev-vdW-DF2 (3%). In the 38 quickest of 64 cases that were repeated whole, r²SCAN+rVV10's values differed by a median 0.013 eV (1%). But three of those searches ended with another path or site, and had values up to fourfold, or 1.5 eV, apart. RPBE has no dispersion term, so can put a state that dispersion binds, as it does a large adsorbed molecule, far too high. The methods' agreement is therefore also counted without it. A value “on a cluster” is a hybrid's on the slab, corrected to the named method on a cluster that is cut from it, and so isn't independent of that hybrid's."}], "members": [{"member": "Si(100)-(2×1), with one NH₂ and one H on each dimer, and every NH₂ on the same side of the row", "r²SCAN+rVV10": -0.04, "HSE06-D3(BJ)": -0.14, "rev-vdW-DF2": -0.15, "RPBE": 0.14}, {"member": "Si(100)-(2×1), with one OH and one H on each dimer, and every OH on the same side of the row", "note": "Its own record lists a doubt. Its path starts with a bond already parted, so its barrier may be only a later part's.", "r²SCAN+rVV10": -0.79, "HSE06-D3(BJ)": -0.85, "rev-vdW-DF2": -0.87, "RPBE": -0.54, "ωB97M-V on a cluster": -0.93}, {"member": "Si(111), with one H on each top Si atom", "r²SCAN+rVV10": 0.69, "HSE06-D3(BJ)": 0.41, "rev-vdW-DF2": 0.49, "RPBE": 0.63, "ωB97M-V on a cluster": 0.55}, {"member": "amorphous InGaZnO₄ with 6.9 OH per nm²", "note": "Its own record lists a doubt. Its path starts with a bond already parted, so its barrier may be only a later part's. It lies at whichever site of one amorphous patch its own search chose, so a difference from another member can be that of their sites.", "r²SCAN+rVV10": -1.18, "HSE06-D3(BJ)": -1.37, "rev-vdW-DF2": -1.21, "RPBE": -0.86}, {"member": "amorphous SiO₂ with 4.1 OH per nm²", "note": "Its own record lists a doubt. In RPBE another of its products lies lower. Its path starts with a bond already parted, so its barrier may be only a later part's. It lies at whichever site of one amorphous patch its own search chose, so a difference from another member can be that of their sites.", "r²SCAN+rVV10": -0.89, "HSE06-D3(BJ)": -0.96, "rev-vdW-DF2": -0.96, "RPBE": -0.32}, {"member": "hydroxylated monoclinic HfO₂(-111), with 2.3 terminal OH and 2.3 bridging OH per nm²", "note": "Its own record lists a doubt. Its path starts with a bond already parted, so its barrier may be only a later part's.", "r²SCAN+rVV10": -1.27, "HSE06-D3(BJ)": -1.43, "rev-vdW-DF2": -1.21, "RPBE": -0.52}, {"member": "hydroxylated monoclinic ZrO₂(-111), with 4.5 bridging OH per nm²", "note": "Its own record lists a doubt. Its path starts with a bond already parted, so its barrier may be only a later part's.", "r²SCAN+rVV10": -1.32, "HSE06-D3(BJ)": -1.61, "rev-vdW-DF2": -1.27, "RPBE": -0.74}, {"member": "hydroxylated wurtzite ZnO(0001), with 5.6 bridging OH per nm²", "note": "Its own record lists a doubt. Its path starts with a bond already parted, so its barrier may be only a later part's.", "r²SCAN+rVV10": -0.88, "HSE06-D3(BJ)": -1.01, "rev-vdW-DF2": -0.94, "RPBE": -0.49}, {"member": "hydroxylated α-Al₂O₃(0001), with 5.1 terminal OH and 5.1 bridging OH per nm²", "note": "Its own record lists a doubt. Its largest rise ends at a product far above its lowest.", "r²SCAN+rVV10": -1.85, "HSE06-D3(BJ)": -1.91, "rev-vdW-DF2": -1.84, "RPBE": -1.42}, {"member": "α-cristobalite SiO₂(101) with 4.9 NH₂ per nm²", "r²SCAN+rVV10": -0.17, "HSE06-D3(BJ)": -0.27, "rev-vdW-DF2": -0.23, "RPBE": 0.17, "ωB97M-V on a cluster": -0.31}], "agreement": {"margin": 0.03, "all methods but RPBE and ωB97M-V on a cluster": {"on_each_member's_sign": {"agree": 10, "disagree": 0}, "on_each_pair's_order": {"agree": 43, "disagree": 0, "too_close_to_tell": 2}}, "all methods": {"on_each_member's_sign": {"agree": 8, "disagree": 2}, "on_each_pair's_order": {"agree": 37, "disagree": 4, "too_close_to_tell": 4}}, "HSE06-D3(BJ) against r²SCAN+rVV10": {"on_each_member's_sign": {"agree": 10, "disagree": 0}, "on_each_pair's_order": {"agree": 44, "disagree": 0, "too_close_to_tell": 1}, "mean_difference": -0.144, "mean_absolute_difference_as_percent_of_the_mean_size": 15.9, "mean_absolute_difference_in_changes_between_members_as_percent_of_their_mean_size": 11.5}, "rev-vdW-DF2 against r²SCAN+rVV10": {"on_each_member's_sign": {"agree": 10, "disagree": 0}, "on_each_pair's_order": {"agree": 43, "disagree": 0, "too_close_to_tell": 2}, "mean_difference": -0.049, "mean_absolute_difference_as_percent_of_the_mean_size": 8.0, "mean_absolute_difference_in_changes_between_members_as_percent_of_their_mean_size": 10.5}, "RPBE against r²SCAN+rVV10": {"on_each_member's_sign": {"agree": 8, "disagree": 2}, "on_each_pair's_order": {"agree": 37, "disagree": 4, "too_close_to_tell": 4}, "mean_difference": 0.375, "mean_absolute_difference_as_percent_of_the_mean_size": 42.6, "mean_absolute_difference_in_changes_between_members_as_percent_of_their_mean_size": 31.4}, "ωB97M-V on a cluster against r²SCAN+rVV10": {"on_each_member's_sign": {"agree": 3, "disagree": 0}, "on_each_pair's_order": {"agree": 3, "disagree": 0}, "mean_difference": -0.14, "mean_absolute_difference_as_percent_of_the_mean_size": 25.5, "mean_absolute_difference_in_changes_between_members_as_percent_of_their_mean_size": 0.0}}}]}